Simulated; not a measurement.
{"material": "amorphous SiO₂/largely crystalline HfO₂ with an oxide layer of 75% Pr and 25% Gd", "family": "dipole layers between amorphous silica and largely crystalline hafnia", "design": {"dopant": "Pr", "codopant": "Gd", "share": 25}, "added_cations_1e14_per_cm2": {"Gd": 1.81, "Pr": 5.44}, "method": "Learned potentials made this structure. NEP89 quenched the two films, and PET-MAD relaxed them, and then, with every mass set to 25 u, melted the middle of the stack at 5000 K, held it at 3200 K for 4.5 ps, cooled it to 1400 K in 9 ps and then to 100 K, and relaxed it. r²SCAN in VASP at 420 eV (PAW, Γ point, dipole correction) then relaxed it for up to 12 steps, towards 0.12 eV/Å. Atoms tagged 0 stayed where the potentials put them, and those tagged 2 moved as one body. A threshold shift is the vacuum step of a blank, which is the same stack with a layer of HfO₂, less this stack's. The learned potential is poor for open 4f shells, so it melted Y in place of Gd, and only the DFT relaxation tells the two apart. There Gd is trivalent, with its 4f electrons held in the core, so their levels are left out of the gap. The learned potential is poor for open 4f shells, so it melted La in place of Pr, and only the DFT relaxation tells the two apart. There Pr is trivalent, with its 4f electrons held in the core, so their levels are left out of the gap. Our DFT code has no PAW file of Eu, Gd or Yb with 4f in the core, so VASP calculated these cells. The undoped ones are our DFT code's.", "check_against_measurements": "This method missed its check: for six elements, differences between mean shifts were 0.32 V off, where 0.25 was allowed and predicting no change gives 0.44. That supports a large change's direction, and not its size. The other quantities are unchecked. Measured with Gd alone, in other stacks: about −0.35 V from a cap of unknown dose, though +0.11 V without the gate's silicon overlayer (Caraveo-Frescas et al., Applied Physics Letters, 2012). No measured shift was compared for Pr.", "limits": "There is no silicon channel, gate metal or fixed charge, and the layer was put at the interface by hand. The potentials have no explicit long-range electrostatics. PET-MAD's energies favour large dipoles more than r²SCAN's do, so it probably exaggerates differences between layers. The slab's free faces can set its gap. The melt's height is fixed by an assumed volume for each oxide, which the added thickness mostly repeats.", "note": "This is one small glass. Its step scatters from glass to glass by 0.6 to 1.2 V, depending on the layer, so only the mean of many is a prediction. A state's shares are of its weight inside VASP's PAW spheres, and another division would give other shares.", "caution": "Some of these results are doubtful; see the notes after them.", "zero_of_the_shifts": "The blank only adds HfO₂ to HfO₂, which should shift nothing, yet its vacuum step lies 0.26 ± 0.05 V from that of the stack with no layer, for an unknown cause. So the zero of these shifts is unsure by about that much, and those from the blank were mostly more negative than the measured ones.", "threshold_shift_of_all_cells_V": {"mean": -0.551, "standard_error": 0.065, "cells": 128, "mean_from_the_stack_with_no_layer": -0.287}, "r2SCAN": {"vacuum_step_hafnia_less_silica_eV": -1.379, "slab_gap_eV": 4.449, "highest_filled_state_shares": {"Si": 0.0, "O": 0.92, "Hf": 0.08, "Pr": 0.01, "Gd": 0.0}, "lowest_empty_state_shares": {"Si": 0.0, "O": 0.14, "Hf": 0.86, "Pr": 0.0, "Gd": 0.0}, "threshold_shift_V": -0.315, "largest_force_left_eV_per_angstrom": 0.256, "dopants": {"Gd": {"effective_coordination_number": 4.64, "oxygen_bond_angstrom": 2.234, "share_of_its_oxygens_on_Si": 0.89, "share_of_its_oxygens_on_Hf": 0.22}, "Pr": {"effective_coordination_number": 6.08, "oxygen_bond_angstrom": 2.437, "share_of_its_oxygens_on_Si": 0.54, "share_of_its_oxygens_on_Hf": 0.64}}, "Si_O_Si_bridges": 37, "oxygens_on_one_Si": 22, "O_O_bonds": 0}, "structure_from_the_learned_potentials": {"cell_angstrom": [10.5, 10.5, 30.0], "elements": "Si O O O O O Si O O O O O Si Si O Si O O O Si O O O Si O Si Si Si O O Si Si O Si Si Si O O O Si Si O Si O O Si O O O O O Si O Si O O O O Si O Si O Si O O O O O O O O O O O O O O O Hf Hf O O O O O Hf Hf Hf Hf O O O O O O O Hf O Hf Hf O Hf O Hf Hf O O O O O Hf O O O O O O Hf O O O Hf O O Hf Hf O Hf O O Hf O Hf Hf O Hf O O O O O O Hf Hf O O O Pr Pr Gd O O Gd Pr O Pr O Pr O O O Pr O O", "tags": "11011111001111111000010010000111011000100000100000101010101000101110011111122212122121211121221121222221222111211212211212111112221221221112221111111111111111111111", "positions_angstrom": [[10.187, 2.607, 11.803], [0.173, 6.681, 12.272], [5.498, 1.942, 8.026], [4.018, 9.747, 15.141], [9.546, 0.774, 14.409], [3.5, 7.687, 10.334], [2.855, 6.342, 13.979], [0.031, 4.175, 11.709], [8.62, 5.064, 6.926], [3.021, 6.167, 8.232], [5.749, 10.135, 11.298], [8.706, 2.426, 12.365], [3.299, 0.268, 14.14], [5.261, 2.513, 13.605], [2.052, 5.51, 10.674], [5.35, 3.681, 17.545], [6.796, 9.649, 14.326], [2.45, 4.68, 6.023], [6.457, 4.384, 8.255], [3.416, 8.642, 6.487], [3.221, 0.674, 7.666], [8.151, 6.156, 9.488], [1.993, 8.897, 7.283], [6.089, 3.212, 7.204], [0.801, 1.862, 12.716], [8.752, 9.887, 7.548], [2.376, 6.126, 6.718], [6.188, 8.374, 8.038], [5.011, 3.895, 6.2], [3.863, 1.321, 10.099], [2.432, 6.732, 9.663], [4.583, 0.723, 11.432], [9.232, 0.253, 6.249], [7.552, 7.356, 10.46], [1.04, 5.413, 11.93], [0.744, 7.982, 7.81], [3.233, 3.182, 8.019], [9.786, 8.64, 7.721], [3.44, 5.509, 15.298], [7.53, 5.58, 8.042], [8.826, 3.444, 6.827], [0.48, 1.343, 7.866], [0.002, 1.269, 6.307], [3.533, 9.895, 5.457], [1.049, 7.544, 9.331], [3.462, 3.5, 6.419], [7.404, 2.807, 6.356], [4.726, 8.61, 7.42], [8.807, 0.345, 8.868], [3.287, 2.171, 5.513], [5.962, 7.366, 15.374], [3.953, 1.818, 8.568], [5.366, 1.972, 12.082], [2.821, 0.724, 6.06], [8.509, 8.332, 11.313], [9.991, 2.781, 5.9], [6.634, 2.05, 14.336], [9.069, 2.975, 8.369], [7.195, 8.418, 15.305], [6.768, 6.92, 7.62], [9.789, 1.638, 8.926], [0.836, 6.633, 6.879], [0.52, 1.394, 14.257], [7.237, 9.408, 7.374], [3.526, 10.492, 12.503], [10.359, 1.849, 10.384], [10.176, 5.348, 15.542], [3.229, 7.18, 5.806], [1.272, 0.677, 5.546], [6.452, 1.95, 20.632], [4.899, 4.037, 13.509], [6.702, 6.674, 11.697], [8.915, 5.353, 20.944], [4.662, 2.315, 17.065], [0.597, 2.764, 15.16], [10.032, 5.376, 24.494], [1.975, 5.381, 24.533], [7.543, 3.633, 22.725], [5.291, 3.702, 20.463], [0.827, 0.126, 24.114], [8.708, 8.925, 20.84], [10.07, 3.625, 22.537], [1.976, 8.875, 24.533], [9.052, 7.562, 18.532], [4.777, 5.387, 24.475], [10.175, 10.475, 20.466], [3.408, 8.88, 22.999], [7.898, 1.974, 18.99], [2.344, 5.202, 18.92], [0.725, 8.574, 20.411], [4.778, 1.887, 24.477], [1.931, 3.759, 17.386], [10.069, 7.127, 22.537], [4.818, 7.132, 22.517], [1.395, 0.383, 19.645], [7.746, 1.923, 16.919], [8.66, 5.383, 23.021], [0.635, 5.784, 19.765], [8.66, 1.883, 23.021], [0.828, 7.128, 24.116], [7.545, 7.135, 22.726], [6.068, 0.135, 24.109], [4.777, 8.884, 24.473], [2.369, 9.06, 19.342], [0.829, 3.627, 24.116], [2.289, 0.127, 22.715], [4.817, 3.63, 22.52], [1.698, 6.185, 17.163], [6.113, 5.512, 20.476], [3.526, 5.344, 20.856], [6.07, 3.634, 24.108], [9.259, 1.872, 20.82], [6.092, 8.56, 19.915], [7.217, 5.385, 24.538], [6.499, 0.314, 18.728], [2.292, 3.63, 22.718], [10.032, 8.883, 24.493], [7.693, 9.085, 18.843], [7.536, 5.116, 14.111], [1.979, 1.876, 24.533], [1.73, 8.886, 17.444], [6.07, 7.135, 24.105], [9.339, 3.359, 18.689], [4.235, 6.78, 13.287], [4.86, 7.01, 20.456], [1.477, 4.599, 15.718], [1.61, 3.457, 19.882], [3.409, 1.88, 23.001], [7.22, 1.886, 24.543], [7.542, 0.136, 22.727], [5.674, 5.486, 14.578], [7.217, 8.886, 24.539], [3.408, 5.382, 23.001], [5.132, 0.232, 20.314], [2.289, 7.13, 22.714], [8.66, 8.886, 23.02], [6.494, 3.485, 18.678], [3.897, 1.876, 20.624], [3.467, 7.17, 18.91], [4.816, 0.133, 22.52], [10.037, 1.877, 24.49], [10.068, 0.123, 22.534], [9.781, 7.095, 20.374], [10.222, 3.823, 20.347], [1.963, 5.133, 13.301], [4.043, 1.71, 14.364], [5.9, 4.594, 16.354], [8.593, 3.268, 15.318], [2.637, 1.875, 18.438], [4.966, 8.099, 11.682], [1.746, 0.374, 14.581], [3.712, 8.942, 20.931], [8.706, 6.628, 12.991], [10.458, 7.568, 16.464], [4.228, 4.249, 18.629], [3.547, 7.842, 16.486], [6.368, 8.241, 9.658], [5.973, 0.601, 16.256], [1.962, 7.487, 14.657], [8.617, 7.836, 14.801], [7.315, 9.007, 16.826], [7.884, 0.304, 12.639], [9.053, 0.121, 18.821], [3.911, 10.314, 18.704]]}, "structure_after_r2SCAN": {"cell_angstrom": [10.5, 10.5, 30.0], "elements": "Si O O O O O Si O O O O O Si Si O Si O O O Si O O O Si O Si Si Si O O Si Si O Si Si Si O O O Si Si O Si O O Si O O O O O Si O Si O O O O Si O Si O Si O O O O O O O O O O O O O O O Hf Hf O O O O O Hf Hf Hf Hf O O O O O O O Hf O Hf Hf O Hf O Hf Hf O O O O O Hf O O O O O O Hf O O O Hf O O Hf Hf O Hf O O Hf O Hf Hf O Hf O O O O O O Hf Hf O O O Pr Pr Gd O O Gd Pr O Pr O Pr O O O Pr O O", "tags": "11011111001111111000010010000111011000100000100000101010101000101110011111122212122121211121221121222221222111211212211212111112221221221112221111111111111111111111", "positions_angstrom": [[10.373, 2.654, 11.786], [0.09, 6.528, 12.198], [5.498, 1.942, 8.026], [4.144, 9.829, 15.208], [9.673, 0.857, 14.382], [3.606, 7.919, 10.181], [2.857, 6.455, 13.968], [0.459, 4.071, 11.376], [8.62, 5.064, 6.926], [3.021, 6.167, 8.232], [5.908, 10.316, 11.347], [8.966, 2.712, 12.552], [3.428, 0.324, 14.181], [5.322, 2.626, 13.587], [2.296, 5.748, 10.777], [5.366, 3.873, 17.579], [6.952, 9.829, 14.365], [2.45, 4.68, 6.023], [6.457, 4.384, 8.255], [3.416, 8.642, 6.487], [3.221, 0.674, 7.666], [8.145, 6.169, 9.492], [1.993, 8.897, 7.283], [6.089, 3.212, 7.204], [0.967, 1.846, 12.668], [8.752, 9.887, 7.548], [2.376, 6.126, 6.718], [6.188, 8.374, 8.038], [5.011, 3.895, 6.2], [3.893, 1.3, 10.093], [2.539, 6.875, 9.642], [4.666, 0.827, 11.444], [9.232, 0.253, 6.249], [7.585, 7.381, 10.475], [1.161, 5.421, 11.872], [0.744, 7.982, 7.81], [3.233, 3.182, 8.019], [9.786, 8.64, 7.721], [3.469, 5.654, 15.294], [7.53, 5.58, 8.042], [8.826, 3.444, 6.827], [0.48, 1.343, 7.866], [0.002, 1.269, 6.307], [3.533, 9.895, 5.457], [1.088, 7.577, 9.334], [3.462, 3.5, 6.419], [7.404, 2.807, 6.356], [4.726, 8.61, 7.42], [8.807, 0.345, 8.868], [3.287, 2.171, 5.513], [6.015, 7.53, 15.291], [3.953, 1.818, 8.568], [5.305, 2.172, 12.037], [2.821, 0.724, 6.06], [8.531, 8.38, 11.324], [9.991, 2.781, 5.9], [6.74, 2.141, 14.229], [9.069, 2.975, 8.369], [7.242, 8.588, 15.367], [6.768, 6.92, 7.62], [9.789, 1.638, 8.926], [0.836, 6.633, 6.879], [0.654, 1.467, 14.23], [7.237, 9.408, 7.374], [3.675, 10.522, 12.547], [10.21, 1.762, 10.448], [10.234, 5.412, 15.588], [3.229, 7.18, 5.806], [1.272, 0.677, 5.546], [6.56, 2.147, 20.631], [4.942, 4.144, 13.599], [6.719, 6.736, 11.724], [9.0, 5.606, 20.954], [4.716, 2.499, 17.069], [0.718, 2.876, 15.08], [10.115, 5.614, 24.483], [2.058, 5.62, 24.522], [7.626, 3.872, 22.714], [5.425, 3.865, 20.486], [0.91, 0.364, 24.103], [8.79, 9.162, 20.842], [10.152, 3.864, 22.526], [2.059, 9.113, 24.522], [9.115, 7.813, 18.539], [4.859, 5.626, 24.464], [10.244, 10.706, 20.456], [3.49, 9.118, 22.988], [7.991, 2.192, 18.926], [2.403, 5.396, 18.958], [0.8, 8.811, 20.404], [4.861, 2.125, 24.466], [1.979, 3.897, 17.422], [10.152, 7.366, 22.526], [4.901, 7.37, 22.506], [1.44, 0.585, 19.589], [7.841, 2.125, 16.882], [8.743, 5.622, 23.01], [0.674, 6.025, 19.705], [8.742, 2.122, 23.01], [0.91, 7.366, 24.105], [7.628, 7.374, 22.715], [6.151, 0.374, 24.098], [4.86, 9.123, 24.462], [2.435, 9.281, 19.309], [0.911, 3.865, 24.105], [2.372, 0.366, 22.704], [4.9, 3.869, 22.51], [1.803, 6.303, 17.167], [6.143, 5.719, 20.471], [3.536, 5.661, 20.864], [6.152, 3.873, 24.097], [9.344, 2.103, 20.808], [6.17, 8.823, 19.999], [7.3, 5.623, 24.527], [6.563, 0.532, 18.722], [2.374, 3.869, 22.708], [10.115, 9.122, 24.482], [7.745, 9.316, 18.867], [7.55, 5.214, 14.184], [2.061, 2.115, 24.522], [1.769, 9.008, 17.457], [6.152, 7.373, 24.095], [9.383, 3.608, 18.7], [4.229, 6.903, 13.268], [4.92, 7.233, 20.457], [1.545, 4.702, 15.75], [1.656, 3.707, 19.942], [3.491, 2.118, 22.99], [7.302, 2.125, 24.532], [7.624, 0.375, 22.716], [5.69, 5.632, 14.613], [7.299, 9.125, 24.528], [3.49, 5.621, 22.99], [5.219, 0.414, 20.308], [2.371, 7.369, 22.703], [8.742, 9.124, 23.009], [6.551, 3.664, 18.665], [4.004, 2.112, 20.656], [3.587, 7.388, 18.867], [4.899, 0.372, 22.509], [10.119, 2.115, 24.479], [10.15, 0.362, 22.523], [9.873, 7.341, 20.376], [10.261, 4.063, 20.353], [1.986, 5.213, 13.318], [4.188, 1.76, 14.397], [5.811, 4.892, 16.441], [8.741, 3.379, 15.166], [2.772, 2.125, 18.576], [5.012, 8.246, 11.677], [1.873, 0.458, 14.6], [3.76, 9.15, 20.924], [8.708, 6.784, 13.086], [10.51, 7.63, 16.56], [4.254, 4.364, 18.723], [3.569, 7.929, 16.469], [6.406, 8.276, 9.66], [6.046, 0.799, 16.262], [1.94, 7.584, 14.654], [8.691, 7.972, 14.98], [7.2, 9.17, 16.898], [7.975, 0.518, 12.692], [9.106, 0.334, 18.826], [3.978, 10.538, 18.737]]}, "notes_on_the_results": {"known_limit": "Where our DFT code holds a lanthanide's 4f shell in the core, it uses pslibrary's PAW files with an added f projector. That projector was set by agreement with VASP, so a repeat in VASP isn't wholly independent. "}, "run_times": ["melt and quench of 2 cells with the learned potential PET-MAD, 64 runs (164 atoms): 1,934 to 5,823 s each on 4 vCPUs (AMD EPYC, Intel Xeon).", "r²SCAN relaxation in VASP, 128 runs (164 atoms): 898 to 4,539 s each on 16 vCPUs (AMD EPYC, Intel Xeon).", "HSE06 single point in VASP, 4 runs (164 atoms): 1,324 to 2,390 s each on 16 vCPUs (AMD EPYC, Intel Xeon)."]}